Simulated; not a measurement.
{"formula": "La3Pt4Zn4", "space_group": "Immm", "property": "orbital make-up of the electronic states", "method": {"name": "r²SCAN, with Löwdin's projections of the states", "program": "our DFT code", "known_error": "In our tests on 61 crystals, our DFT code and VASP agreed within 0.05 eV on a centre and 1 point on a share nine times in ten, but another choice of orbitals often changes a share by 10 to 60% of itself, and typically moves a centre by 0.1 eV, or by 0.3 for an early metal's d and 0.7 for a metal's p."}, "notes": ["Our DFT code projects the states on free atoms' orbitals, made orthogonal by Löwdin's method, and our own script averages over energy, so counts and shares are approximate.", "A shell's centre is the mean energy of the middle 80% of its filled states, over all its element's atoms, and its marks are the means around their 10% and 90% points. Its count includes its share of the bonds, so a formally empty shell has one too.", "In our tests against measurement (in arXiv:1505.05245 and arXiv:2007.11150), r²SCAN put the d states of Zn and Cd 1.6 to 3.2 eV too high.", "Energies are from the Fermi level, and states are counted down to −12 eV, or −17 for La 5d and Zn 3d. A shell may have gaps between its marks, so its centre is a mean and needn't be a level. Weight in a distant band can pull a mark far out, and the centre too.", "Densities of states are of both spins, and are converged to about 5%, except beside narrow peaks and in dips. Those at the Fermi level are averaged over about 0.1 eV, so beside a steep edge they take in its tail.", "The d shell of La is wide enough to take in part of the neighbours' states, so its weight in the filled states and at the Fermi level can be too high.", "The f shell of La is empty in the free atom, so its count is mixed in from other states, and its weight in the filled states and at the Fermi level depends much on the projection.", "These states are calculated without spin–orbit coupling, which would split Pt 5d."], "caution": "Some of these results are doubtful; see the notes after them.", "structure": {"cell": {"a": 4.139, "b": 7.504, "c": 14.458}, "sites": [["La", "2a", 0, 0, 0], ["La", "4j", 0.5, 0, 0.3727], ["Pt", "4h", 0, 0.2034, 0.5], ["Pt", "4i", 0, 0, 0.2183], ["Zn", "8l", 0, 0.3079, 0.326]], "relaxed_in": "r²SCAN", "starting_structure": "a calculated one from the Materials Project"}, "values": {"filled_shells": {"La 5d": {"electrons_per_atom": 2.3, "centre_eV": -2.97, "lower_mark_eV": -5.8, "upper_mark_eV": -0.4}, "La 4f": {"electrons_per_atom": 0.2, "centre_eV": -2.25, "lower_mark_eV": -4.4, "upper_mark_eV": -0.3}, "Pt 5d": {"electrons_per_atom": 9.1, "centre_eV": -3.34, "lower_mark_eV": -4.7, "upper_mark_eV": -2.4}, "Zn 3d": {"electrons_per_atom": 10.0, "centre_eV": -7.32, "lower_mark_eV": -7.6, "upper_mark_eV": -6.9}}, "states_at_the_fermi_level_per_eV_per_atom": 0.49, "mean_states_per_eV_per_atom_in_ranges_from_the_fermi_level": {"−1.5 to 0 eV": 0.35, "−0.3 to 0 eV": 0.44, "0 to 0.3 eV": 0.51, "0 to 1.5 eV": 0.59}, "shares_at_the_fermi_level_percent": {"La 5d": 44, "Pt 5d": 10, "La 4f": 6, "Zn 3d": 1, "the rest": 40}, "states_at_the_fermi_level_per_eV_per_atom_of_its_element": {"La 5d": 0.78, "La 4f": 0.1, "Pt 5d": 0.14, "Zn 3d": 0.008}}, "ground_state": {"method": "r²SCAN", "program": "our DFT code", "energy_above_hull_meV_per_atom": 0, "magnetic_order": "none"}, "notes_on_the_results": {"notes": ["Within 1.5 eV of the Fermi level the density of states, per eV and atom and averaged over about 0.1 eV, is highest (0.68) at +0.75 eV. Within 1.5 eV of the Fermi level it is lowest (0.21) at −1.25 eV.", "The rest of the states lies in shells that aren't named, such as most elements' outer s, or in no orbital, as between the atoms. At the Fermi level it is so large that the named shells are a poor description. Most metals' empty p shells aren't projected on, so their neighbours' counts and shares take in part of that weight."]}, "run_times": {"this_property": ["Our DFT code, r²SCAN single point with density of states (11 atoms, 9×9×9 k-mesh, 17×17×17 k-mesh for the density of states): 75 s on 16 vCPUs (AMD EPYC)."]}}